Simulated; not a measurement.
{"material": "Si₀.₈₇₅Ge₀.₀₆₂₅Sn₀.₀₆₂₅/Si₀.₅₉₃₇₅Ge₀.₄₀₆₂₅ on Ge(001)", "family": "junctions of silicon, germanium and tin", "design": {"substrate": "Ge", "face": "001", "first": "Si0.875Ge0.0625Sn0.0625", "second": "Si0.59375Ge0.40625"}, "junction": "Si₀.₈₇₅Ge₀.₀₆₂₅Sn₀.₀₆₂₅/Si₀.₅₉₃₇₅Ge₀.₄₀₆₂₅ on Ge(001)", "substrate": "Ge", "face": "001", "method": "VASP. Each layer is strained to the substrate's lattice and relaxed in r²SCAN+rVV10. Its band edges are HSE06's, plus the shift that spin–orbit coupling gives the valence edge in r²SCAN. A superlattice of the two, relaxed in r²SCAN, lines them up. An alloy's conduction edge is the centre of its lowest unfolded valley. Its valence edge comes from the centre of its cell's three top levels, split again by the standard three-band formula, with its parents' calculated splitting under this strain and the cell's own strength of spin–orbit coupling.", "check_against_measurements": {"summary": "Against 19 measured junctions on (001), the barrier for holes missed by 0.10 eV on average, which passed narrowly. Most were measured by only one laboratory each, 17 have pure silicon as one side, and only three differ in tin, by up to 10%. The four barriers for electrons all join silicon to alloys with at most 35% germanium, so those in germanium-rich or tin alloys are unchecked, as are junctions of germanium with its tin alloys, the (110) face and the gaps.", "properties": {"barrier for holes": {"bar": "met", "least_change_taken_as_resolved": "0.2 eV"}, "barrier for electrons": {"bar": "missed, with only four measured junctions against the six needed, though those were 0.05 eV off on average", "least_change_taken_as_resolved": "0.2 eV"}}}, "limits": "The atoms are at rest and the interfaces abrupt. Each layer is taken as coherent and uniform, whether or not it could be grown so. This method's gaps are mostly too small, by up to about 0.3 eV in cubic III–V compounds, 0.5 in cubic II–VI ones and 0.9 in ZnO, so it can close a narrow gap that is really open. Against the centre of the top levels in cells of 256 atoms, in r²SCAN without spin–orbit coupling, an alloy's valence edge was mostly within 0.04 eV, but up to 0.12 too low in alloys of very unlike anions, whose highest, partly localised level lay up to 0.18 above it. The small cell also mixes the valleys, so the conduction edge can lie 0.3 eV above the cell's lowest level, and is then uncertain by about 0.1.", "definition": "A barrier is the step in energy that a carrier meets in passing from the first layer into the second, as the mean of the superlattice's two interfaces. For electrons it is the second layer's conduction edge less the first's, and for holes the first layer's valence edge less the second's.", "barriers_eV": {"HSE06": {"electrons": 0.15, "holes": -0.123}, "HSE06 with spin–orbit coupling": {"electrons": 0.15, "holes": -0.128}}, "alignment_as_calculated": "of type II, with electrons in the first layer and holes in the second, whose edges lie 0.46 eV apart, though its smaller barrier is near enough to zero for the method's error to change the type", "first_layer": {"material": "Si0.875Ge0.0625Sn0.0625", "cell": "one special quasirandom structure of 32 atoms", "unstrained_a_by_Vegards_law_A": 5.514, "mean_strain_in_plane_percent": 2.47, "strain_along_growth_axis_percent": -2.03, "mean_tensile_stress_in_plane_GPa": 4.0, "mean_bond_lengths_A": {"Ge–Sn": 2.589, "Si–Ge": 2.425, "Si–Si": 2.387, "Si–Sn": 2.557}, "band_gap_eV": {"HSE06": 0.6, "HSE06 with spin–orbit coupling": 0.592}, "HSE06_valleys_above_conduction_edge_eV": {"Δ": [0.44, 0.43, 0.0], "X": [0.51, 0.5, 0.13], "L": [0.92, 0.93, 0.93, 0.89], "Γ": [2.07]}, "splitting_of_top_two_valence_bands_from_its_parents_under_this_strain_eV": 0.281, "small_cells_own_highest_level_above_the_valence_edge_eV": -0.05, "structure_before_relaxing": {"cell_A": [[7.99, 0.0, 0.0], [0.0, 7.99, 0.0], [0.0, 0.0, 10.778]], "symbols": ["Si", "Si", "Si", "Si", "Si", "Si", "Si", "Si", "Si", "Si", "Si", "Si", "Si", "Si", "Si", "Si", "Si", "Si", "Si", "Si", "Si", "Si", "Si", "Ge", "Si", "Sn", "Si", "Si", "Si", "Ge", "Sn", "Si"], "positions_A": [[0.0, 0.0, 0.674], [1.998, 0.0, 2.021], [1.998, 1.998, 3.368], [0.0, 1.998, 4.716], [0.0, 0.0, 6.063], [1.998, 0.0, 7.41], [1.998, 1.998, 8.757], [0.0, 1.998, 10.105], [0.0, 3.995, 0.674], [1.998, 3.995, 2.021], [1.998, 5.993, 3.368], [0.0, 5.993, 4.716], [0.0, 3.995, 6.063], [1.998, 3.995, 7.41], [1.998, 5.993, 8.757], [0.0, 5.993, 10.105], [3.995, 0.0, 0.674], [5.993, 0.0, 2.021], [5.993, 1.998, 3.368], [3.995, 1.998, 4.716], [3.995, 0.0, 6.063], [5.993, 0.0, 7.41], [5.993, 1.998, 8.757], [3.995, 1.998, 10.105], [3.995, 3.995, 0.674], [5.993, 3.995, 2.021], [5.993, 5.993, 3.368], [3.995, 5.993, 4.716], [3.995, 3.995, 6.063], [5.993, 3.995, 7.41], [5.993, 5.993, 8.757], [3.995, 5.993, 10.105]]}, "structure_after_relaxing": {"cell_A": [[7.99, 0.0, 0.0], [0.0, 7.99, 0.0], [0.0, 0.0, 10.804]], "symbols": ["Si", "Si", "Si", "Si", "Si", "Si", "Si", "Si", "Si", "Si", "Si", "Si", "Si", "Si", "Si", "Si", "Si", "Si", "Si", "Si", "Si", "Si", "Si", "Ge", "Si", "Sn", "Si", "Si", "Si", "Ge", "Sn", "Si"], "positions_A": [[0.029, 0.013, 0.709], [1.994, 0.016, 2.061], [1.998, 1.99, 3.373], [0.038, 1.976, 4.72], [0.036, 0.018, 6.072], [1.994, 0.002, 7.422], [1.973, 1.979, 8.728], [0.029, 1.975, 10.103], [0.139, 3.976, 0.608], [1.993, 3.978, 2.056], [1.994, 6.0, 3.381], [0.018, 6.018, 4.75], [0.038, 3.981, 6.024], [1.994, 3.995, 7.415], [1.996, 6.015, 8.752], [0.142, 6.01, 10.2], [3.966, -0.01, 0.731], [5.996, -0.006, 2.039], [5.992, 1.884, 3.465], [3.957, 1.976, 4.721], [3.96, 0.022, 6.078], [5.997, 0.11, 7.333], [6.019, 1.974, 8.771], [3.969, 1.975, 10.104], [3.857, 4.001, 0.631], [5.997, 4.002, 2.026], [5.996, 6.108, 3.477], [3.977, 6.018, 4.751], [3.957, 3.977, 6.031], [5.997, 3.886, 7.329], [5.992, 6.013, 8.805], [3.85, 6.012, 10.202]]}}, "second_layer": {"material": "Si0.59375Ge0.40625", "cell": "one special quasirandom structure of 32 atoms", "unstrained_a_by_Vegards_law_A": 5.521, "mean_strain_in_plane_percent": 2.34, "strain_along_growth_axis_percent": -1.98, "mean_tensile_stress_in_plane_GPa": 3.9, "mean_bond_lengths_A": {"Ge–Ge": 2.456, "Si–Ge": 2.421, "Si–Si": 2.381}, "band_gap_eV": {"HSE06": 0.627, "HSE06 with spin–orbit coupling": 0.614}, "HSE06_valleys_above_conduction_edge_eV": {"Δ": [0.42, 0.42, 0.0], "X": [0.5, 0.5, 0.16], "L": [0.63, 0.62, 0.63, 0.61], "Γ": [1.63]}, "splitting_of_top_two_valence_bands_from_its_parents_under_this_strain_eV": 0.264, "small_cells_own_highest_level_above_the_valence_edge_eV": -0.006, "structure_before_relaxing": {"cell_A": [[7.99, 0.0, 0.0], [0.0, 7.99, 0.0], [0.0, 0.0, 10.805]], "symbols": ["Ge", "Si", "Si", "Si", "Ge", "Ge", "Si", "Si", "Ge", "Si", "Si", "Si", "Si", "Si", "Si", "Ge", "Ge", "Si", "Ge", "Si", "Si", "Ge", "Ge", "Ge", "Si", "Si", "Si", "Ge", "Si", "Ge", "Ge", "Si"], "positions_A": [[0.0, 0.0, 0.675], [1.998, 0.0, 2.026], [1.998, 1.998, 3.377], [0.0, 1.998, 4.727], [0.0, 0.0, 6.078], [1.998, 0.0, 7.428], [1.998, 1.998, 8.779], [0.0, 1.998, 10.13], [0.0, 3.995, 0.675], [1.998, 3.995, 2.026], [1.998, 5.993, 3.377], [0.0, 5.993, 4.727], [0.0, 3.995, 6.078], [1.998, 3.995, 7.428], [1.998, 5.993, 8.779], [0.0, 5.993, 10.13], [3.995, 0.0, 0.675], [5.993, 0.0, 2.026], [5.993, 1.998, 3.377], [3.995, 1.998, 4.727], [3.995, 0.0, 6.078], [5.993, 0.0, 7.428], [5.993, 1.998, 8.779], [3.995, 1.998, 10.13], [3.995, 3.995, 0.675], [5.993, 3.995, 2.026], [5.993, 5.993, 3.377], [3.995, 5.993, 4.727], [3.995, 3.995, 6.078], [5.993, 3.995, 7.428], [5.993, 5.993, 8.779], [3.995, 5.993, 10.13]]}, "structure_after_relaxing": {"cell_A": [[7.99, 0.0, 0.0], [0.0, 7.99, 0.0], [0.0, 0.0, 10.824]], "symbols": ["Ge", "Si", "Si", "Si", "Ge", "Ge", "Si", "Si", "Ge", "Si", "Si", "Si", "Si", "Si", "Si", "Ge", "Ge", "Si", "Ge", "Si", "Si", "Ge", "Ge", "Ge", "Si", "Si", "Si", "Ge", "Si", "Ge", "Ge", "Si"], "positions_A": [[0.015, 0.026, 0.702], [1.993, 0.003, 2.087], [2.008, 2.005, 3.388], [0.033, 2.03, 4.718], [0.014, -0.007, 6.034], [2.025, 0.001, 7.461], [1.977, 2.03, 8.791], [0.03, 2.003, 10.143], [0.012, 3.969, 0.708], [2.023, 3.994, 2.061], [1.976, 5.986, 3.367], [0.009, 5.959, 4.696], [0.038, 4.001, 6.055], [1.995, 3.994, 7.431], [2.03, 5.959, 8.784], [0.034, 5.988, 10.135], [3.979, -0.032, 0.71], [5.997, -0.021, 2.054], [5.981, 2.009, 3.394], [3.961, 2.001, 4.747], [3.982, 0.026, 6.059], [5.966, 0.005, 7.408], [6.015, 2.007, 8.811], [3.964, 2.032, 10.172], [3.983, 4.025, 0.715], [5.968, 4.018, 2.029], [6.014, 5.982, 3.371], [3.987, 5.99, 4.725], [3.958, 3.969, 6.077], [5.996, 3.99, 7.378], [5.958, 5.982, 8.802], [3.961, 5.958, 10.164]]}}, "superlattice_before_relaxing": {"cell_A": [[7.99, 0.0, 0.0], [0.0, 7.99, 0.0], [0.0, 0.0, 32.442]], "symbols": ["Si", "Si", "Si", "Si", "Si", "Si", "Si", "Si", "Si", "Si", "Si", "Si", "Si", "Si", "Si", "Si", "Si", "Si", "Si", "Si", "Si", "Si", "Si", "Ge", "Si", "Sn", "Si", "Si", "Si", "Ge", "Sn", "Si", "Si", "Si", "Si", "Si", "Si", "Si", "Si", "Si", "Si", "Si", "Si", "Si", "Si", "Sn", "Si", "Si", "Ge", "Si", "Si", "Si", "Ge", "Ge", "Si", "Si", "Ge", "Si", "Si", "Si", "Si", "Si", "Si", "Ge", "Ge", "Si", "Ge", "Si", "Si", "Ge", "Ge", "Ge", "Si", "Si", "Si", "Ge", "Si", "Ge", "Ge", "Si", "Ge", "Si", "Si", "Si", "Ge", "Si", "Si", "Si", "Ge", "Si", "Ge", "Si", "Si", "Si", "Si", "Ge"], "positions_A": [[0.029, 0.013, 0.709], [1.994, 0.016, 2.061], [1.998, 1.99, 3.373], [0.038, 1.976, 4.72], [0.036, 0.018, 6.072], [1.994, 0.002, 7.422], [1.973, 1.979, 8.728], [0.029, 1.975, 10.103], [0.139, 3.976, 0.608], [1.993, 3.978, 2.056], [1.994, 6.0, 3.381], [0.018, 6.018, 4.75], [0.038, 3.981, 6.024], [1.994, 3.995, 7.415], [1.996, 6.015, 8.752], [0.142, 6.01, 10.2], [3.966, 7.98, 0.731], [5.996, 7.985, 2.039], [5.992, 1.884, 3.465], [3.957, 1.976, 4.721], [3.96, 0.022, 6.078], [5.997, 0.11, 7.333], [6.019, 1.974, 8.771], [3.969, 1.975, 10.104], [3.857, 4.001, 0.631], [5.997, 4.002, 2.026], [5.996, 6.108, 3.477], [3.977, 6.018, 4.751], [3.957, 3.977, 6.031], [5.997, 3.886, 7.329], [5.992, 6.013, 8.805], [3.85, 6.012, 10.202], [0.029, 0.013, 11.513], [1.994, 0.016, 12.865], [1.998, 1.99, 14.177], [0.038, 1.976, 15.525], [0.139, 3.976, 11.413], [1.993, 3.978, 12.861], [1.994, 6.0, 14.186], [0.018, 6.018, 15.554], [3.966, 7.98, 11.535], [5.996, 7.985, 12.844], [5.992, 1.884, 14.269], [3.957, 1.976, 15.526], [3.857, 4.001, 11.435], [5.997, 4.002, 12.831], [5.996, 6.108, 14.281], [3.977, 6.018, 15.555], [0.015, 0.026, 16.909], [1.993, 0.003, 18.293], [2.008, 2.005, 19.595], [0.033, 2.03, 20.924], [0.014, 7.983, 22.24], [2.025, 0.001, 23.667], [1.977, 2.03, 24.998], [0.03, 2.003, 26.35], [0.012, 3.969, 16.915], [2.023, 3.994, 18.268], [1.976, 5.986, 19.574], [0.009, 5.959, 20.903], [0.038, 4.001, 22.261], [1.995, 3.994, 23.638], [2.03, 5.959, 24.99], [0.034, 5.988, 26.341], [3.979, 7.959, 16.917], [5.997, 7.969, 18.26], [5.981, 2.009, 19.6], [3.961, 2.001, 20.953], [3.982, 0.026, 22.266], [5.966, 0.005, 23.615], [6.015, 2.007, 25.017], [3.964, 2.032, 26.378], [3.983, 4.025, 16.921], [5.968, 4.018, 18.235], [6.014, 5.982, 19.578], [3.987, 5.99, 20.931], [3.958, 3.969, 22.284], [5.996, 3.99, 23.584], [5.958, 5.982, 25.009], [3.961, 5.958, 26.37], [0.015, 0.026, 27.732], [1.993, 0.003, 29.117], [2.008, 2.005, 30.418], [0.033, 2.03, 31.748], [0.012, 3.969, 27.738], [2.023, 3.994, 29.091], [1.976, 5.986, 30.397], [0.009, 5.959, 31.726], [3.979, 7.959, 27.74], [5.997, 7.969, 29.084], [5.981, 2.009, 30.424], [3.961, 2.001, 31.777], [3.983, 4.025, 27.745], [5.968, 4.018, 29.059], [6.014, 5.982, 30.401], [3.987, 5.99, 31.755]]}, "superlattice_after_relaxing": {"cell_A": [[7.99, 0.0, 0.0], [0.0, 7.99, 0.0], [0.0, 0.0, 32.442]], "symbols": ["Si", "Si", "Si", "Si", "Si", "Si", "Si", "Si", "Si", "Si", "Si", "Si", "Si", "Si", "Si", "Si", "Si", "Si", "Si", "Si", "Si", "Si", "Si", "Ge", "Si", "Sn", "Si", "Si", "Si", "Ge", "Sn", "Si", "Si", "Si", "Si", "Si", "Si", "Si", "Si", "Si", "Si", "Si", "Si", "Si", "Si", "Sn", "Si", "Si", "Ge", "Si", "Si", "Si", "Ge", "Ge", "Si", "Si", "Ge", "Si", "Si", "Si", "Si", "Si", "Si", "Ge", "Ge", "Si", "Ge", "Si", "Si", "Ge", "Ge", "Ge", "Si", "Si", "Si", "Ge", "Si", "Ge", "Ge", "Si", "Ge", "Si", "Si", "Si", "Ge", "Si", "Si", "Si", "Ge", "Si", "Ge", "Si", "Si", "Si", "Si", "Ge"], "positions_A": [[0.002, -0.005, 0.691], [1.992, -0.009, 2.024], [1.992, 1.991, 3.326], [0.05, 1.977, 4.713], [0.04, 0.018, 6.066], [1.994, 0.001, 7.421], [1.972, 1.979, 8.724], [0.029, 1.974, 10.101], [0.118, 4.003, 0.594], [1.993, 4.008, 2.024], [1.997, 6.004, 3.376], [0.019, 6.019, 4.742], [0.044, 3.982, 6.018], [1.993, 3.996, 7.414], [1.995, 6.015, 8.753], [0.145, 6.011, 10.206], [3.994, 8.008, 0.723], [5.998, 7.996, 2.053], [5.998, 1.884, 3.482], [3.945, 1.976, 4.705], [3.956, 0.026, 6.072], [5.997, 0.111, 7.325], [6.02, 1.973, 8.765], [3.968, 1.974, 10.099], [3.877, 3.981, 0.618], [5.997, 3.993, 2.038], [5.992, 6.109, 3.475], [3.975, 6.019, 4.749], [3.951, 3.975, 6.024], [5.997, 3.885, 7.322], [5.991, 6.014, 8.805], [3.846, 6.011, 10.205], [0.034, 0.018, 11.521], [1.999, 0.026, 12.884], [2.002, 1.994, 14.226], [0.005, 1.971, 15.536], [0.142, 3.97, 11.414], [1.993, 3.965, 12.868], [1.995, 5.993, 14.175], [0.021, 6.018, 15.529], [3.962, 7.984, 11.535], [5.991, 7.985, 12.838], [5.986, 1.881, 14.263], [3.989, 1.994, 15.565], [3.854, 3.997, 11.436], [5.997, 4.001, 12.827], [5.994, 6.11, 14.273], [3.974, 5.992, 15.54], [0.026, -0.002, 16.927], [1.994, 0.002, 18.312], [2.003, 2.017, 19.585], [0.034, 2.036, 20.921], [0.017, 7.981, 22.233], [2.026, 0.0, 23.669], [1.977, 2.032, 25.004], [0.029, 2.007, 26.356], [-0.005, 3.996, 16.869], [2.024, 3.992, 18.221], [1.981, 5.973, 19.563], [0.011, 5.951, 20.892], [0.039, 4.002, 22.261], [1.996, 3.994, 23.64], [2.032, 5.956, 24.997], [0.032, 5.983, 26.349], [3.969, 7.98, 16.934], [5.997, 7.964, 18.267], [5.985, 2.014, 19.592], [3.96, 2.007, 20.942], [3.979, 0.028, 22.258], [5.965, 0.005, 23.612], [6.017, 2.011, 25.018], [3.968, 2.038, 26.389], [3.999, 4.001, 16.869], [5.966, 4.021, 18.218], [6.008, 5.976, 19.575], [3.984, 5.983, 20.931], [3.958, 3.967, 22.285], [5.997, 3.99, 23.582], [5.957, 5.978, 25.01], [3.963, 5.952, 26.382], [0.009, 0.028, 27.73], [1.994, 0.003, 29.094], [2.006, 1.969, 30.429], [0.044, 1.981, 31.78], [0.012, 3.968, 27.76], [2.018, 3.993, 29.131], [1.969, 6.021, 30.404], [0.016, 6.012, 31.758], [3.988, 7.959, 27.74], [5.998, 7.971, 29.096], [5.982, 2.0, 30.456], [3.949, 1.976, 31.799], [3.984, 4.024, 27.776], [5.973, 4.017, 29.094], [6.021, 5.993, 30.424], [3.979, 6.019, 31.757]]}, "run_times": ["r²SCAN+rVV10 relaxation of a strained layer in VASP, 2 runs (32 atoms): 897 to 932 s each on 16 vCPUs (AMD EPYC).", "r²SCAN and HSE06 levels of a strained layer in VASP, 2 runs (32 atoms): 495 to 1,093 s each on 16 vCPUs (Intel Xeon).", "r²SCAN levels of a strained layer, without and with spin–orbit coupling, in VASP, 2 runs (32 atoms): 266 to 537 s each on 16 vCPUs (AMD EPYC).", "r²SCAN relaxation of the superlattice in VASP (96 atoms): 403 s on 60 vCPUs (Intel Xeon)."]}